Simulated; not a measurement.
{"material": "amorphous SiO₂/largely crystalline HfO₂ with an oxide layer of 75% Lu and 25% Sc", "family": "dipole layers between amorphous silica and largely crystalline hafnia", "design": {"dopant": "Sc", "codopant": "Lu", "share": 75}, "added_cations_1e14_per_cm2": {"Lu": 5.44, "Sc": 1.81}, "method": "Learned potentials made this structure. NEP89 quenched the two films, and PET-MAD relaxed them, and then, with every mass set to 25 u, melted the middle of the stack at 5000 K, held it at 3200 K for 4.5 ps, cooled it to 1400 K in 9 ps and then to 100 K, and relaxed it. r²SCAN at 500 eV (PAW, Γ point, dipole correction) then relaxed it for up to 12 steps, towards 0.12 eV/Å. Atoms tagged 0 stayed where the potentials put them, and those tagged 2 moved as one body. The undoped stacks' and crystalline oxides' values were calculated beforehand in the DFT code, with the same PAW files. A threshold shift is the vacuum step of a blank, which is the same stack with a layer of HfO₂, less this stack's.", "check_against_measurements": "This method missed its check: for six elements, differences between mean shifts were 0.32 V off, where 0.25 was allowed and predicting no change gives 0.44. That supports a large change's direction, and not its size. The other quantities are unchecked. No measured shift was compared for Lu. Measured with Sc alone, in other stacks: −0.05 V for a whole film of its oxide, with fixed charge taken out (Adachi et al., ECS Transactions 11(4), 157, 2007).", "limits": "There is no silicon channel, gate metal or fixed charge, and the layer was put at the interface by hand. The potentials have no explicit long-range electrostatics. PET-MAD's energies favour large dipoles more than r²SCAN's do, so it probably exaggerates differences between layers. The slab's free faces can set its gap. The melt's height is fixed by an assumed volume for each oxide, which the added thickness mostly repeats.", "note": "This is one small glass. Its step scatters from glass to glass by 0.6 to 1.2 V, depending on the layer, so only the mean of many is a prediction. A state's shares are as the DFT code divides it among the atoms, and another division would give other shares.", "zero_of_the_shifts": "The blank only adds HfO₂ to HfO₂, which should shift nothing, yet its vacuum step lies 0.26 ± 0.05 V from that of the stack with no layer, for an unknown cause. So the zero of these shifts is unsure by about that much, and those from the blank were mostly more negative than the measured ones. This layer's mean shift is negative from the blank and positive from the stack with no layer, so the calculation doesn't show which way it moves a threshold.", "threshold_shift_of_all_cells_V": {"mean": -0.256, "standard_error": 0.078, "cells": 124, "mean_from_the_stack_with_no_layer": 0.012}, "r2SCAN": {"vacuum_step_hafnia_less_silica_eV": -1.185, "slab_gap_eV": 4.433, "highest_filled_state_shares": {"O": 0.93, "Si": 0.03, "Hf": 0.0, "Lu": 0.04, "Sc": 0.0}, "lowest_empty_state_shares": {"O": 0.4, "Si": 0.0, "Hf": 0.59, "Lu": 0.0, "Sc": 0.01}, "threshold_shift_V": -0.442, "largest_force_left_eV_per_angstrom": 0.076, "dopants": {"Lu": {"effective_coordination_number": 5.59, "oxygen_bond_angstrom": 2.231, "share_of_its_oxygens_on_Si": 0.56, "share_of_its_oxygens_on_Hf": 0.44}, "Sc": {"effective_coordination_number": 5.55, "oxygen_bond_angstrom": 2.107, "share_of_its_oxygens_on_Si": 0.3, "share_of_its_oxygens_on_Hf": 0.7}}, "Si_O_Si_bridges": 42, "oxygens_on_one_Si": 13, "O_O_bonds": 0}, "structure_from_the_learned_potentials": {"cell_angstrom": [10.5, 10.5, 29.0], "elements": "O O O Si O Si Si Si O O O O O O Si O Si Si O O O O O O Si O Si O O Si Si Si O Si O O O Si Si O O O O O O O O Si O O O Si O Si O O O O O O Si O Si O Si O Si O Si O Si O O O O O O O Hf O O O O O O Hf Hf Hf O Hf O Hf O O Hf O O O O O O O O O O Hf O O Hf O O O O Hf O Hf Hf O O O O Hf O Hf O O Hf O O O Hf Hf O O Hf Hf Hf Hf O Hf Hf O O Hf O Lu O O O Sc O O Sc Lu Lu O Lu O O O Lu Lu O O", "tags": "10100011111111100111100011000101010111110011101110101110000000100111000011211211212212221111122212121121122211221111222221211221111121222221222111111111111111111111", "positions_angstrom": [[2.385, 9.718, 12.188], [4.009, 0.845, 5.766], [0.234, 0.918, 12.29], [4.506, 9.771, 5.881], [3.148, 3.468, 6.234], [2.521, 4.906, 6.83], [3.169, 4.852, 9.78], [8.964, 3.004, 9.253], [2.385, 1.164, 13.929], [9.602, 6.024, 10.808], [8.044, 5.387, 12.781], [4.901, 7.383, 13.748], [8.834, 8.945, 9.996], [5.909, 5.914, 18.067], [3.431, 0.383, 14.982], [4.399, 2.02, 8.126], [7.486, 9.611, 6.073], [4.189, 1.938, 9.749], [3.045, 9.299, 14.872], [3.674, 0.466, 10.274], [4.238, 8.124, 10.977], [7.993, 0.663, 5.931], [10.472, 0.589, 6.316], [8.596, 8.468, 5.658], [4.569, 9.792, 11.019], [6.811, 6.941, 11.076], [9.773, 7.464, 6.214], [3.448, 8.718, 5.17], [9.188, 4.302, 8.344], [1.394, 0.088, 13.104], [3.411, 1.947, 6.829], [6.926, 2.491, 11.266], [0.634, 7.739, 5.325], [9.646, 1.994, 11.862], [2.069, 1.305, 7.487], [2.77, 0.869, 16.402], [1.73, 5.396, 10.274], [4.468, 6.626, 15.143], [8.328, 6.524, 11.698], [7.616, 3.374, 10.097], [2.666, 6.396, 6.122], [0.243, 10.16, 8.711], [8.758, 7.856, 12.49], [3.291, 3.25, 10.117], [9.332, 3.056, 13.053], [9.349, 5.873, 6.141], [5.882, 9.745, 9.897], [0.696, 6.513, 10.935], [0.784, 7.881, 10.062], [8.902, 1.745, 8.21], [5.554, 2.02, 10.635], [9.834, 4.478, 6.855], [4.463, 5.606, 10.478], [8.009, 3.95, 13.493], [10.045, 2.666, 10.436], [1.863, 9.152, 7.01], [10.144, 7.732, 7.791], [6.03, 9.548, 5.3], [9.42, 3.087, 6.05], [0.948, 4.583, 7.004], [9.185, 1.55, 6.609], [3.348, 5.159, 8.187], [5.321, 6.973, 10.355], [7.209, 9.273, 7.635], [2.166, 7.961, 5.896], [8.113, 1.289, 11.524], [10.172, 8.682, 9.164], [6.77, 3.175, 12.716], [1.078, 0.036, 7.372], [4.611, 9.432, 7.479], [5.838, 8.989, 8.433], [5.655, 7.423, 8.822], [8.524, 5.895, 17.797], [3.183, 6.004, 17.948], [1.652, 4.3, 23.778], [5.713, 2.682, 18.158], [0.142, 7.824, 16.299], [4.091, 0.791, 23.828], [9.742, 0.756, 18.472], [0.551, 4.272, 20.133], [1.687, 2.553, 21.821], [8.597, 2.523, 18.121], [1.651, 0.8, 23.774], [6.904, 7.794, 23.778], [0.538, 0.747, 20.17], [5.529, 4.294, 22.304], [0.281, 4.296, 22.302], [8.197, 6.043, 23.402], [3.071, 2.931, 17.903], [7.122, 2.498, 19.654], [4.906, 7.738, 16.273], [4.489, 4.317, 18.497], [2.868, 6.414, 14.932], [4.094, 4.293, 23.828], [5.528, 0.792, 22.305], [9.342, 0.796, 23.83], [0.534, 7.826, 20.15], [1.689, 9.544, 21.82], [7.554, 7.439, 15.383], [9.345, 4.295, 23.828], [5.724, 9.541, 18.156], [3.111, 7.759, 19.928], [9.66, 2.548, 22.012], [0.567, 9.507, 18.276], [7.879, 4.252, 15.062], [8.195, 9.542, 23.404], [9.665, 9.548, 22.014], [4.412, 2.542, 22.015], [7.104, 9.568, 19.64], [0.573, 2.471, 18.364], [6.939, 6.045, 21.819], [9.663, 6.045, 22.009], [5.779, 7.741, 20.066], [9.807, 4.206, 18.432], [8.306, 7.707, 19.798], [7.135, 5.747, 16.203], [8.194, 2.545, 23.405], [4.414, 9.542, 22.012], [6.94, 9.539, 21.821], [6.904, 4.297, 23.775], [1.653, 7.793, 23.772], [1.988, 9.527, 19.718], [1.69, 6.041, 21.816], [9.788, 7.849, 18.416], [0.507, 6.084, 18.362], [4.414, 6.042, 22.012], [0.278, 0.798, 22.305], [5.804, 0.812, 20.113], [3.056, 0.811, 19.664], [8.311, 4.318, 19.868], [1.97, 6.074, 19.774], [2.008, 2.562, 19.762], [9.345, 7.793, 23.824], [8.277, 0.767, 19.914], [0.281, 7.794, 22.3], [5.532, 7.792, 22.305], [2.945, 6.042, 23.4], [2.944, 2.544, 23.403], [4.094, 7.792, 23.828], [7.181, 6.008, 19.703], [2.945, 9.541, 23.402], [6.937, 2.543, 21.822], [6.901, 0.793, 23.775], [4.519, 7.862, 18.317], [0.576, 9.636, 14.17], [7.625, 9.562, 11.639], [5.003, 0.546, 15.165], [8.564, 9.532, 18.069], [3.128, 4.342, 20.018], [1.328, 2.375, 16.519], [1.181, 6.746, 12.442], [5.765, 4.332, 20.154], [1.34, 9.634, 16.314], [2.828, 7.871, 13.094], [5.921, 9.175, 14.6], [3.068, 9.244, 17.902], [1.428, 6.036, 16.417], [0.106, 0.778, 16.492], [7.777, 9.811, 13.837], [0.44, 4.197, 16.461], [4.459, 0.849, 18.041], [9.234, 8.474, 14.459], [5.439, 9.944, 12.37], [5.27, 5.282, 15.526]]}, "structure_after_r2SCAN": {"cell_angstrom": [10.5, 10.5, 29.0], "elements": "O O O Si O Si Si Si O O O O O O Si O Si Si O O O O O O Si O Si O O Si Si Si O Si O O O Si Si O O O O O O O O Si O O O Si O Si O O O O O O Si O Si O Si O Si O Si O Si O O O O O O O Hf O O O O O O Hf Hf Hf O Hf O Hf O O Hf O O O O O O O O O O Hf O O Hf O O O O Hf O Hf Hf O O O O Hf O Hf O O Hf O O O Hf Hf O O Hf Hf Hf Hf O Hf Hf O O Hf O Lu O O O Sc O O Sc Lu Lu O Lu O O O Lu Lu O O", "tags": "10100011111111100111100011000101010111110011101110101110000000100111000011211211212212221111122212121121122211221111222221211221111121222221222111111111111111111111", "positions_angstrom": [[2.636, 9.619, 11.866], [4.009, 0.845, 5.766], [0.399, 0.836, 12.06], [4.506, 9.771, 5.881], [3.148, 3.468, 6.234], [2.521, 4.906, 6.83], [3.164, 4.822, 9.765], [8.984, 3.002, 9.234], [2.593, 1.002, 13.627], [9.578, 5.964, 10.658], [8.162, 5.263, 12.682], [4.981, 7.113, 13.402], [8.798, 8.952, 9.919], [5.916, 5.645, 17.694], [3.553, 0.194, 14.732], [4.399, 2.02, 8.126], [7.486, 9.611, 6.073], [4.208, 1.942, 9.738], [3.29, 9.103, 14.523], [3.644, 0.505, 10.21], [4.203, 8.023, 10.906], [7.993, 0.663, 5.931], [10.472, 0.589, 6.316], [8.596, 8.468, 5.658], [4.328, 9.742, 11.054], [6.802, 6.798, 11.004], [9.773, 7.464, 6.214], [3.448, 8.718, 5.17], [9.188, 4.302, 8.344], [1.58, -0.028, 12.788], [3.411, 1.947, 6.829], [6.98, 2.424, 11.224], [0.634, 7.739, 5.325], [9.74, 1.895, 11.734], [2.069, 1.305, 7.487], [2.734, 0.577, 16.091], [1.726, 5.386, 10.233], [4.554, 6.284, 14.738], [8.318, 6.422, 11.59], [7.651, 3.361, 10.094], [2.666, 6.396, 6.122], [0.243, 10.16, 8.711], [8.723, 7.788, 12.324], [3.282, 3.233, 10.117], [9.461, 2.917, 12.967], [9.349, 5.873, 6.141], [5.789, 9.717, 9.907], [0.644, 6.468, 10.86], [0.762, 7.882, 10.058], [8.902, 1.745, 8.21], [5.584, 2.005, 10.617], [9.834, 4.478, 6.855], [4.466, 5.54, 10.46], [8.145, 3.825, 13.402], [10.116, 2.66, 10.358], [1.863, 9.152, 7.01], [10.144, 7.732, 7.791], [6.03, 9.548, 5.3], [9.42, 3.087, 6.05], [0.948, 4.583, 7.004], [9.185, 1.55, 6.609], [3.348, 5.159, 8.187], [5.314, 6.91, 10.318], [7.209, 9.273, 7.635], [2.166, 7.961, 5.896], [8.192, 1.218, 11.407], [10.16, 8.686, 9.144], [6.872, 3.054, 12.699], [1.078, 0.036, 7.372], [4.611, 9.432, 7.479], [5.838, 8.989, 8.433], [5.655, 7.423, 8.822], [8.542, 5.705, 17.45], [3.201, 5.729, 17.531], [1.665, 4.013, 23.339], [5.731, 2.418, 17.736], [0.192, 7.594, 15.895], [4.104, 0.504, 23.389], [9.755, 0.483, 18.05], [0.568, 3.992, 19.682], [1.7, 2.266, 21.383], [8.613, 2.252, 17.703], [1.664, 0.513, 23.336], [6.917, 7.507, 23.34], [0.557, 0.48, 19.742], [5.542, 4.007, 21.866], [0.294, 4.009, 21.864], [8.21, 5.756, 22.964], [3.051, 2.716, 17.443], [7.143, 2.231, 19.22], [5.01, 7.347, 15.911], [4.497, 4.034, 18.074], [2.948, 6.135, 14.558], [4.107, 4.006, 23.39], [5.542, 0.505, 21.867], [9.355, 0.509, 23.392], [0.552, 7.537, 19.72], [1.702, 9.257, 21.382], [7.626, 7.345, 15.101], [9.358, 4.008, 23.39], [5.75, 9.215, 17.718], [3.129, 7.47, 19.534], [9.673, 2.26, 21.574], [0.582, 9.25, 17.878], [8.057, 4.131, 14.967], [8.208, 9.256, 22.965], [9.678, 9.261, 21.576], [4.425, 2.256, 21.576], [7.128, 9.288, 19.213], [0.574, 2.187, 17.929], [6.952, 5.758, 21.381], [9.676, 5.758, 21.57], [5.794, 7.46, 19.655], [9.819, 3.932, 17.998], [8.325, 7.456, 19.415], [7.133, 5.654, 15.891], [8.207, 2.258, 22.967], [4.427, 9.255, 21.574], [6.953, 9.252, 21.383], [6.917, 4.01, 23.337], [1.666, 7.506, 23.333], [2.017, 9.251, 19.297], [1.703, 5.754, 21.378], [9.797, 7.57, 18.024], [0.529, 5.812, 17.922], [4.427, 5.755, 21.574], [0.291, 0.511, 21.866], [5.818, 0.524, 19.656], [3.061, 0.526, 19.167], [8.336, 4.045, 19.44], [1.985, 5.785, 19.34], [2.027, 2.278, 19.316], [9.358, 7.506, 23.386], [8.292, 0.492, 19.484], [0.294, 7.507, 21.862], [5.545, 7.505, 21.867], [2.958, 5.755, 22.962], [2.957, 2.257, 22.965], [4.107, 7.505, 23.39], [7.212, 5.738, 19.305], [2.958, 9.254, 22.964], [6.95, 2.256, 21.384], [6.914, 0.506, 23.337], [4.53, 7.546, 17.934], [0.818, 9.42, 13.775], [7.523, 9.522, 11.505], [5.077, 0.364, 15.194], [8.588, 9.253, 17.651], [3.152, 4.053, 19.605], [1.326, 2.111, 16.096], [1.079, 6.681, 12.387], [5.789, 4.046, 19.73], [1.425, 9.371, 15.988], [2.884, 7.671, 12.854], [5.924, 8.95, 14.414], [3.059, 8.884, 17.456], [1.416, 5.775, 15.969], [0.11, 0.478, 16.055], [7.759, 9.75, 13.676], [0.458, 3.928, 16.038], [4.563, 0.565, 17.584], [9.286, 8.449, 14.224], [5.322, 9.858, 12.352], [5.368, 4.948, 15.097]]}, "run_times": ["melt and quench of 2 cells with the learned potential PET-MAD, 64 runs (164 atoms): 2,024 to 5,140 s each on 4 vCPUs (AMD EPYC, Intel Xeon).", "r²SCAN relaxation, 128 runs (164 atoms): 130 to 1,020 s each on 16 vCPUs (AMD EPYC, Intel Xeon).", "HSE06 single point, 4 runs (164 atoms): 425 to 596 s each on 16 vCPUs (AMD EPYC)."]}